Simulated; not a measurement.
{"formula": "CuAuZn6", "space_group": "P-1", "property": "electric field gradients and quadrupole couplings", "method": {"name": "r²SCAN", "program": "dft", "known_error": "These runs use's own PAW data, which differ from the ground state's."}, "notes": ["The gradients are for atoms at rest. Vzz is the tensor's principal value of largest size. A coupling is the size of eQVzz/h, for the isotope's tabulated quadrupole moment Q (Stone, IAEA, INDC(NDS)-0833, 2021). A site's number counts its element's sites in the structure's order.", "Spin–orbit coupling is left out, which can move the gradients at and beside Au. In our tests it moved some heavy elements' by next to nothing, and Bi's in Bi₂Se₃ by over half.", "The remaining notes are on the crystal's structure and ground state.", "The crystal's structure is within 0.1 Å of space group R-3."], "caution": "Some of these results are doubtful; see the notes after them.", "values": {"sites": {"Cu": {"Vzz_1e21_V_per_m2": 2.34, "asymmetry": 0.03, "isotope": "63Cu", "quadrupole_coupling_size_MHz": 12.4, "highest_NQR_line_MHz": 6.21}, "Au": {"Vzz_1e21_V_per_m2": 15.7, "asymmetry": 0.01, "Vzz_axis": "at 75° to its shortest bond (to Zn)", "isotope": "197Au", "quadrupole_coupling_size_MHz": 207, "highest_NQR_line_MHz": 104}, "Zn1": {"Vzz_1e21_V_per_m2": -3.15, "asymmetry": 0.96, "isotope": "67Zn", "quadrupole_coupling_size_MHz": 9.28, "highest_NQR_line_MHz": 2.47}, "Zn2": {"Vzz_1e21_V_per_m2": -3.1, "asymmetry": 0.95, "isotope": "67Zn", "quadrupole_coupling_size_MHz": 9.14, "highest_NQR_line_MHz": 2.44}, "Zn3": {"Vzz_1e21_V_per_m2": -3.14, "asymmetry": 0.93, "isotope": "67Zn", "quadrupole_coupling_size_MHz": 9.26, "highest_NQR_line_MHz": 2.48}}}, "structure": {"cell": {"a": 4.887, "b": 4.887, "c": 4.886, "alpha": 94.77, "beta": 94.72, "gamma": 95.08}, "sites": [["Cu", "1a", 0, 0, 0], ["Au", "1h", 0.5, 0.5, 0.5], ["Zn", "2i", 0.0301, 0.4447, 0.7529], ["Zn", "2i", 0.2466, 0.9689, 0.5559], ["Zn", "2i", 0.4445, 0.7527, 0.0303]], "relaxed_in": "r²SCAN", "starting_structure": "a calculated one from the Alexandria database"}, "ground_state": {"method": "r²SCAN", "program": "dft", "energy_above_hull_meV_per_atom": 56, "magnetic_order": "none"}, "notes_on_the_results": {"notes": ["By Löwdin's projections in the DFT code, Au's d orbitals hold 9.77 electrons, and dxy + dx²−y² − (dxz + dyz)/2 − dz² is −0.04, with z along the axis of Vzz. These counts move charge from anions to cations, so they compare only between sites with like neighbours, and to about 0.03 electron. A positive imbalance makes Vzz more positive, but uneven p orbitals, which aren't counted, often outweigh it.", "The gradient at Au is less sure than the known error says. Those of linear gold(I) were 11 to 38% too small, and those of square-planar gold(III) up to 1.9 mm/s off, most of all where the measured one is near zero.", "At Cu, Zn1, Zn2 and Zn3, a coarser mesh of k-points may change the gradient by up to a quarter, or by 0.04 × 10²¹ V/m² where it is small.", "Where the asymmetry is near 1, Vzz's sign and axis say little."]}, "run_times": {"this_property": ["r²SCAN single point with electric field gradients (8 atoms, 3,762 k-points): 47 s on 16 vCPUs (Intel Xeon).", "r²SCAN single point with electric field gradients on a coarser k-mesh as a check (8 atoms, 1,800 k-points): 41 s on 16 vCPUs (Intel Xeon).", "r²SCAN single point (8 atoms, 810 k-points): 28 s on 16 vCPUs (AMD EPYC).", "Together these used 31 vCPU-minutes."]}}